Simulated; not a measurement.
{"formula": "Co4PtIn5", "space_group": "P4/mmm", "property": "altermagnetism and spin splitting", "method": {"name": "r²SCAN", "program": "dft", "known_error": "Its classing of a given order agreed with a second analysis for all 137 antiferromagnets in our tests, so it is as sure as the calculated order and structure."}, "notes": ["The values leave out spin–orbit coupling.", "The remaining notes are on the crystal's structure and ground state.", "r²SCAN puts the magnetic metals Cr, Fe and Co too low in energy beside many of their compounds, so one that has been made can seem unstable, most of all where that element is among its competing phases.", "r²SCAN can give a metal moments that are too large, or that the real one lacks, and can choose the wrong order."], "caution": "The crystal's structure or ground state is in some doubt; see the notes after the results.", "values": {"is_altermagnet": false, "largest_spin_moment_within_a_sphere_μB": 1.3}, "structure": {"cell": {"a": 3.157, "c": 15.84}, "sites": [["Co", "2g", 0, 0, 0.2056], ["Co", "2g", 0, 0, 0.4029], ["Pt", "1a", 0, 0, 0], ["In", "1d", 0.5, 0.5, 0.5], ["In", "2h", 0.5, 0.5, 0.1095], ["In", "2h", 0.5, 0.5, 0.3045]], "relaxed_in": "r²SCAN", "starting_structure": "a guess, made by putting other elements into a known structure and scaling its cell"}, "ground_state": {"method": "r²SCAN", "program": "dft", "energy_above_hull_meV_per_atom": 237, "magnetic_order": "antiferromagnetic"}, "notes_on_the_results": {"notes": ["In the calculated order, spins are opposed in all of the Co2–Co2 pairs at 3.08 Å and in none of the Co1–Co2 pairs at 3.13 Å. An element's sites are numbered as they come in the structure. The real crystal's pattern can be another.", "It isn't an altermagnet, since a translation takes one spin's atoms to the other's, which makes the two spins' bands the same at every k-point. None of the orders that were searched is one.", "The remaining notes are on the crystal's structure and ground state.", "In its magnetic order, a distortion strains the crystal by up to 1.8%, which is averaged out in the structure that is given."]}}